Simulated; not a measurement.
{"formula": "Y6AsS5", "space_group": "C2/m", "property": "Bader charges", "method": {"name": "r²SCAN, with Bader's analysis of the density", "program": "our DFT code", "known_error": "In our tests on over 100 crystals, our DFT code's and VASP's mean charges of an element differed by 0.01 e in the median, and by about 0.3 e at most, in perchlorates, where our DFT code's match a calculation with all the electrons."}, "notes": ["A Bader charge is not an oxidation state: in a salt it's usually smaller, and in an alloy it also counts how the atoms share the space.", "Our own script averages the atoms' charges, and gives any maximum of the density on a bond between two like atoms of a non-metal or metalloid to those atoms.", "Electrons between the atoms, as in an electride, count as an atom's unless the density has a maximum there."], "values": {"mean_charges_e": {"Y": 1.75, "As": -2.0, "S": -1.7}, "mean_basin_volumes_Å3": {"Y": 15.4, "As": 31.6, "S": 27.3}}, "structure": {"cell": {"a": 6.833, "b": 11.848, "c": 6.827, "beta": 109.55}, "sites": [["Y", "4i", 0.2516, 0, 0.7472], ["Y", "8j", 0.2479, 0.3324, 0.7471], ["As", "2a", 0, 0, 0], ["S", "2d", 0, 0.5, 0.5], ["S", "4g", 0, 0.333, 0], ["S", "4h", 0, 0.166, 0.5]], "relaxed_in": "r²SCAN", "starting_structure": "a calculated one from the Alexandria database"}, "ground_state": {"method": "r²SCAN", "program": "our DFT code", "energy_above_hull_meV_per_atom": 1, "magnetic_order": "none"}, "run_times": {"this_property": ["Our DFT code, r²SCAN single point with Bader charges (12 atoms, 360 k-points): 14 s on 16 vCPUs (AMD EPYC)."]}}